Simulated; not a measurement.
{"step": "CH2CCHC* → CHCCHC* + H*", "face": "Rh(111)", "about": "Part of a network of reactions for the thermal atomic layer deposition of Rh on itself. The slab was cut from the crystal at rev-vdW-DF2's lattice (a = 3.811 Å), and is 6.6 Å thick, with its lowest 50% of atoms held. In rev-vdW-DF2's tests of this slab with Cl, CO and an adatom, a finer k-mesh than the energies' moved an energy of adsorption by up to 0.01 eV (0.6%), a wider cell (where the site was the same) by 0.04 eV (2.1%), and more held layers by 0.06 eV (3.0%), where the percentages are of those energies' mean size. The clean slab has no moment in rev-vdW-DF2, but r²SCAN+rVV10 has a magnetic state that is 3 meV an atom lower, which isn't used.", "method": "Plane-wave PAW DFT in our DFT code. rev-vdW-DF2 made the structures and vibrations, from starts that learned potentials proposed, and r²SCAN+rVV10, optB88-vdW and RPBE are single points on those structures. optB88-vdW is close kin to rev-vdW-DF2, so their agreement shows little, and RPBE has no dispersion, so it binds large fragments too weakly. A star marks what is adsorbed. Each fragment is alone in its cell on a clean face, where a film that grows is crowded and rough. Energies are electronic, with no zero-point energy unless they say so. The slab is Rh64, with its lowest 32 atoms held, in a cell of 1.01 nm² by 22.5 Å, with a dipole correction. Its k-mesh is 2×2 shifted for structures and 3×3 shifted for energies, which are extrapolated from a Gaussian smearing of 0.2 eV. Each energy had a search for lower electronic states. rev-vdW-DF2's also tested for a magnet, and the other methods have spin only where it found one. Wavenumbers are with the slab held still, so by the reduced mass the stretch of a bond to one of its atoms is too low, by up to about half where that atom is much the lighter. Reactants and products are each at their lowest found, and apart, from runs that aren't among those timed here. Atoms count as bonded within 1.22 times the sum of their covalent radii plus 0.1 Å, and hollows of different stacking aren't told apart.", "search": "The learned potential PET-MAD began 18 scans and 40 guesses with the bonds half made, and refined the lowest, which it also tried at 24 other places. Another learned potential climbed from 32 copies of the lowest tops. DFT tried 3 of the lowest paths, and a lower one may exist. Moves between sites and conformers are taken to be faster than the step. One calculator jumped between all these structures, which is the likely cause of any warning on its trajectory's energy.", "known_errors": ["Against 15 barriers of small molecules on Ru, Rh, Ir and NiAl, derived from measurements (three are those of functionals that match molecular beams, one of them RPBE), the mean absolute error was 0.41 eV (46% of the mean size) in rev-vdW-DF2, 0.50 (55%) in r²SCAN+rVV10, 0.35 (39%) in optB88-vdW and 0.16 (18%) in RPBE. On average rev-vdW-DF2 put the 7 from the gas 0.56 eV (77%) too low, the 5 splittings on the surface 0.29 eV (31%) too low and the 3 recombinations 0.28 eV (22%) too high. In rev-vdW-DF2, 29 differences between them of over 0.2 eV (0.87 on average) were 58% off, and 86% had the right sign. So rev-vdW-DF2 missed our pass mark (0.2 eV and 25%, with differences under 50% off and 85% right in sign). RPBE met it. Trends between faces are barely tested. No measured case had a halogen, a precursor or a large ligand, or was on Mo or a silicide.", "A random 162 steps were searched again on PET-MAD alone, about three times as hard and from another seed. In rev-vdW-DF2 its top was over 0.1 eV lower (about 14% of a typical barrier) in 24, and that much higher in 11. Only 10 of the lower ones were converged saddles that lead to the products, and those were at most 0.5 eV lower.", "As a test of the program alone, VASP made r²SCAN+rVV10 single points on the same structures for 1099 steps of smaller fragments without spin. Its barriers differed from our DFT code's by a mean 0.004 eV (0.6% of their mean size), and by at most 0.03."], "outcome": "The top is a saddle that was converged on DFT's forces, with a negative curvature along its mode. DFT relaxations from its two sides gave the structures before and after it. Those could stop at 0.05 eV/Å, so either may be a shelf and no true minimum.", "top_above_the_reactants_eV": {"rev-vdW-DF2": 0.73, "r²SCAN+rVV10": 0.7, "optB88-vdW": 0.85, "RPBE": 0.83, "range": "0.15 eV, 19% of their mean size (0.15 eV without RPBE)"}, "reaction_energy_eV": {"rev-vdW-DF2": 0.01, "r²SCAN+rVV10": -0.07, "optB88-vdW": 0.12, "RPBE": 0.11, "range": "0.19 eV, of values near zero (0.19 eV without RPBE)", "signs": "differ"}, "rates": {"about": "By transition-state theory, at kT/h over the highest in free energy of the top and the two sides, with no tunnelling, diffusion or count of equivalent paths. Where two fragments meet, a constant is per site, and is to be multiplied by both coverages. The adsorbate's atoms vibrate harmonically on a rigid slab, with imaginary modes and those under 50 cm⁻¹ raised to that, which understates the entropy of what is loosely bound.", "°C": [200, 300, 400], "forward": {"rev-vdW-DF2_zero_point_change_to_the_top_eV": -0.15, "rev-vdW-DF2_prefactor_over_the_top_at_300_°C_per_s": "1.0e+13", "log10_rate_constant_per_s": {"rev-vdW-DF2": [6.7, 7.8, 8.7], "r²SCAN+rVV10": [7.0, 8.1, 8.9], "optB88-vdW": [5.4, 6.8, 7.8], "RPBE": [5.6, 7.0, 8.0], "range": [1.6, 1.3, 1.1], "range_without_RPBE": [1.6, 1.3, 1.1]}}, "backward": {"rev-vdW-DF2_zero_point_change_to_the_top_eV": 0.0, "rev-vdW-DF2_prefactor_over_the_top_at_300_°C_per_s": "1.1e+13", "log10_rate_constant_per_s": {"rev-vdW-DF2": [5.3, 6.7, 7.7], "r²SCAN+rVV10": [4.8, 6.2, 7.3], "optB88-vdW": [5.2, 6.6, 7.6], "RPBE": [5.3, 6.7, 7.7], "range": [0.5, 0.5, 0.4], "range_without_RPBE": [0.5, 0.5, 0.4]}}}, "in_rev-vdW-DF2": {"apart": {"CH2CCHC*": "C to 3 Rh; C to 1 Rh (×2); C to 2 Rh", "CHCCHC*": "C to 3 Rh; C to 1 Rh; C to 2 Rh (×2)", "H*": "H to 3 Rh"}, "along_the_path": {"before": {"eV_against_the_top_on_the_structures_mesh": -0.72, "parting_C5–H7_Å": 1.1, "bonded": "C to 3 Rh; C to 1 Rh (×2); C to 2 Rh"}, "top": {"eV_against_the_top_on_the_structures_mesh": 0.0, "parting_C5–H7_Å": 1.51, "bonded": "C to 3 Rh; C to 1 Rh; C to 2 Rh (×2); H to 1 Rh"}, "after": {"eV_against_the_top_on_the_structures_mesh": -0.72, "parting_C5–H7_Å": 2.79, "bonded": "C to 3 Rh; C to 1 Rh; C to 2 Rh (×2); H to 3 Rh"}}, "at_the_top": {"bonds_to_the_slab_Å": {"C1–Rh(s)": [1.95, 1.95, 2.1], "C2–Rh(s)": [2.22], "C4–Rh(s)": [2.02, 2.15], "C5–Rh(s)": [2.05, 2.23], "H7–Rh(s)": [1.64]}, "own_bonds_Å": {"C1–C2": 1.44, "C2–H3": 1.09, "C2–C4": 1.41, "C4–C5": 1.4, "C5–H6": 1.09}, "bader_charge_e": -0.51, "bader_charges_e": {"C1": -0.32, "C2": -0.0, "H3": 0.09, "C4": -0.21, "C5": -0.18, "H6": 0.09, "H7": 0.02}, "work_function_eV": {"clean": 5.43, "with_it": 4.75}, "d_band_centre_of_the_bonded_atoms_when_clean_eV": -1.77, "largest_move_of_a_slab_atom_Å": 0.17, "wavenumbers_cm-1": "814i 221 246 281 344 405 462 476 528 569 628 803 834 944 1085 1117 1240 1463 1824 3041 3044", "structure_Å": "C1 0.00 0.00 1.24; C2 1.07 -0.27 2.16; H3 1.00 -0.93 3.02; C4 2.30 0.24 1.67; C5 3.70 0.22 1.76; H6 4.27 0.67 2.58; H7 4.32 -1.16 1.76; Rh(s) 1.47 -0.96 0.09; Rh(s) 0.07 1.54 0.04; Rh(s) -1.30 -0.91 0.11; Rh(s) 2.80 1.47 0.15; Rh(s) 4.24 -0.92 0.14"}}, "run_times": ["a search for a fragment's poses with the learned potential PET-MAD (71 atoms): 334 s on 16 vCPUs (Intel Xeon).", "a search for a step's saddles with the learned potential PET-MAD (71 atoms): 326 s on 16 vCPUs (AMD EPYC).", "rev-vdW-DF2 search for a saddle and its ends in our DFT code, with the learned potential PET-MAD choosing the steps (71 atoms): 1,329 s on 16 vCPUs (Intel Xeon).", "rev-vdW-DF2 relaxation of a slab in our DFT code (64 atoms): 27 s on 16 vCPUs (AMD EPYC).", "rev-vdW-DF2 single point on a slab in our DFT code, with a search for lower electronic states, 3 runs (64 to 71 atoms): 21 to 254 s each on 16 vCPUs (AMD EPYC).", "r²SCAN+rVV10 single point on a slab in our DFT code, with a search for lower electronic states, 2 runs (64 to 71 atoms): 103 to 582 s each on 16 vCPUs (AMD EPYC, Intel Xeon).", "optB88-vdW single point on a slab in our DFT code, with a search for lower electronic states, 2 runs (64 to 71 atoms): 43 to 51 s each on 16 vCPUs (AMD EPYC).", "RPBE single point on a slab in our DFT code, with a search for lower electronic states, 2 runs (64 to 71 atoms): 26 to 177 s each on 16 vCPUs (AMD EPYC, Intel Xeon).", "searches for saddles and their ends with a learned potential, and not DFT (71 atoms): 5 s on one shared H100.", "rev-vdW-DF2 force constants of an adsorbate by finite differences in our DFT code, 2 runs (71 atoms): 190 to 374 s each on 16 vCPUs (AMD EPYC)."]}